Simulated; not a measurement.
{"formula": "ScFe4Zn", "space_group": "F-43m", "property": "relaxed structure and formation energy", "method": {"name": "r²SCAN", "program": "dft", "known_error": "On magnetic metals in our tests, it missed measured formation enthalpies by 0.08 eV per atom and volumes by 2% on average. Its competing phases and elements may have used any of our builds. Put on one zero, their energies agreed within 0.13 meV per atom in nine of ten, but about one magnetic run in fifty ended in another state."}, "notes": ["A learned potential took the relaxation's first steps, and DFT finished it. No distortion of lower symmetry was looked for, except any that an order of spins or orbitals brings, so the crystal may be unstable against one.", "The hull is built from a list of measured and predicted phases of these elements, in the same method. Most of those were relaxed by a learned potential and then loosely by DFT, which in a few left the potential's cell as it was.", "In our tests the cohesive energies of 22 transition metals missed by 0.4 eV per atom on average, and a compound carries its elements' errors in proportion.", "The states at the Fermi level are averaged over about 0.1 eV.", "The formation energy is relative to hcp Sc (ferromagnetic in r²SCAN, unlike the real metal; the moments lower that metal by about 40 meV per Sc atom), ferromagnetic bcc Fe and hcp Zn.", "Our list of phases has no other structure of this formula, so none was compared.", "r²SCAN puts the magnetic metals Cr, Fe and Co too low in energy beside many of their compounds, so one that has been made can seem unstable, most of all where that element is among its competing phases. In our tests, the formation energies of CoSb, Co₂P, Zr₂Co, HfCo₂, FeGe, FeSi and Cr₃Si lay about 0.1 to 0.2 eV per atom above measured ones, but those of Pt's alloys with Cr or Fe (CrPt₃, FePt, FePt₃ and Fe₃Pt) lay about as far below.", "r²SCAN can give a metal moments that are too large, or that the real one lacks, and can choose the wrong order."], "values": {"formation_energy_eV_per_atom": -0.031, "energy_above_hull_meV_per_atom": 113, "cohesive_energy_eV_per_atom": 4.06, "band_gap_eV": 0.0, "states_at_fermi_level_per_eV_per_atom": 0.46, "unenhanced_sommerfeld_coefficient_mJ_per_K2_per_mol_of_atoms": 1.08, "density_g_per_cm3": 6.66, "volume_Å3_per_atom": 13.86, "magnetic_order": "ferromagnetic", "kind_of_order_is_decided_in_this_method": true, "net_moment_μB_per_formula_unit": 9.02, "dimensions_of_bonding": 3, "is_polar": false, "nearest_neighbours_Å": {"Fe–Fe": 2.44, "Fe–Zn": 2.87, "Sc–Fe": 2.87}, "neighbours": {"Sc": "12 Fe at 2.87 Å and 4 Zn at 3.00 Å", "Fe": "6 Fe (3 at 2.44 and 3 at 2.46 Å), 3 Sc at 2.87 Å and 3 Zn at 2.87 Å [icosahedron]", "Zn": "12 Fe at 2.87 Å and 4 Sc at 3.00 Å"}, "lowest_mixture_of_other_formulas": [{"formula": "Sc6Fe23", "space_group": "Fm-3m", "share_of_atoms": 0.403, "formation_energy_eV_per_atom": -0.105, "structure_is_by_analogy": true}, {"formula": "Fe", "share_of_atoms": 0.347}, {"formula": "ScZn2", "space_group": "P6/mmm", "share_of_atoms": 0.25, "formation_energy_eV_per_atom": -0.407, "structure_is_by_analogy": true}], "energy_above_that_mixture_meV_per_atom": 113}, "structure": {"cell": {"a": 6.929}, "sites": [["Sc", "4a", 0, 0, 0], ["Fe", "16e", 0.6256, 0.6256, 0.6256], ["Zn", "4c", 0.25, 0.25, 0.25]], "relaxed_in": "r²SCAN", "before_relaxation": {"source": "a calculated one from the Alexandria database", "space_group": "F-43m", "cell": {"a": 6.818}, "sites": [["Sc", "4a", 0, 0, 0], ["Fe", "16e", 0.6241, 0.6241, 0.6241], ["Zn", "4c", 0.25, 0.25, 0.25]]}}, "run_times": {"relaxation_and_ground_state": ["The learned potential PET-OMat, first guess at the structure, which DFT may not use (6 atoms): 9 s on 4 vCPUs (AMD EPYC).", "r²SCAN single point, 2 runs (6 atoms, spin-polarised): 11 s (5×5×5 k-mesh) and 15 s (7×7×7 k-mesh, light settings) on 4 vCPUs (Intel Xeon).", "r²SCAN relaxation (6 atoms, 8×8×8 k-mesh, spin-polarised, 5 steps): 12 s on 4 vCPUs (Intel Xeon).", "r²SCAN relaxation, 3 runs (spin-polarised, 6 steps): from 8 s (6 atoms, 432 k-points) to 17 s (12 atoms, 216 k-points) on 16 vCPUs (AMD EPYC), summing to 40 s.", "r²SCAN single point, 11 runs: from 5 s (6 atoms, 7×7×7 k-mesh, light settings) to 46 s (12 atoms, 216 k-points, spin-polarised, light settings) on 4 vCPUs (Intel Xeon), summing to 3.6 min.", "r²SCAN single point (12 atoms, 500 k-points, spin-polarised): 30 s on 16 vCPUs (Intel Xeon).", "r²SCAN single point with band energies (6 atoms, 1,024 k-points, bands at 108 k-points, spin-polarised): 27 s on 4 vCPUs (AMD EPYC).", "Together these used 38 vCPU-minutes."]}}